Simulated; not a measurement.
{"subject": "Diffusion of one Au adatom on Ir(100)", "series": ["Adatoms on Ir(100), in which the adatom changes", "Au adatoms on metals' fcc (100) faces, in which the substrate's metal changes"], "substrate": "The cell has Ir₈₀ and one adatom, in 10.84 × 10.84 Å at 90°, and is 23.2 Å high. It was cut from the fcc crystal (a = 3.834 Å in r²SCAN+rVV10), with close-packed rows along x, and its lowest 32 atoms are held. The clean slab was relaxed in each semilocal method, also from one random shake, which found nothing lower by over 0.02 eV. No other reconstruction was tried, whatever the real face does.", "method": {"r²SCAN+rVV10": "Plane-wave PAW in the DFT code, with a cutoff of 570 eV (the middle of a smooth one), 3 × 3 k-points centred on Γ, Gaussian smearing of 0.15 eV extrapolated to zero, and a dipole correction. Sites and saddles were run without spin, unless a test of each found a lower magnetic state. Each site and saddle is converged to 0.03 eV/Å on DFT's own forces, and each saddle's DFT curvature along its path is negative or nearly zero, unless a doubt says otherwise. Forces had an SCF tolerance of 1e-6 eV an atom, which is looser than the default. Each energy had the default, and the program's search for lower electronic states.", "PBEsol": "Converged in the same way at its own lattice constant (-0.1%), with a cutoff of 420 eV. Its points began at r²SCAN+rVV10's, and it had no search of its own for other sites or paths.", "RPBE": "Converged in the same way at its own lattice constant (+1.4%), with a cutoff of 420 eV. Its points began at r²SCAN+rVV10's, and it had no search of its own for other sites or paths.", "search": "The learned potential PET-MAD-S v1.6.0 and then PET-OMAD-S v1.0.0, corrected to this case's 12 r²SCAN+rVV10 points, proposed the structures. From 5 unlike places it found 1 site and traced 1 path between sites, and 2 exchanges with one surface atom, of which DFT followed the lowest if it came within about 0.6 eV of the hops. Every energy here is DFT's, but which sites a saddle joins, and the stability of each point in other directions, rest on that corrected potential. An exchange that DFT didn't follow can still end far below the adatom's lowest site.", "left_out": "The energies have no zero-point or thermal part, and no spin–orbit coupling. The cell is neutral, and the surface has no defects but those named."}, "known_errors": ["Against 87 measured barriers on flat faces, mostly of metals, r²SCAN+rVV10's median error is 26% (0.08 eV), more often too high than too low, which misses our mark of 20%. Between cases that share an adatom or a substrate and differ by over 0.1 eV, it has the right order in 169 of 186 pairs, with a mean error of 47% of the mean difference. The measurements have errors too, and those of different laboratories sometimes differ severalfold. On the 67 that all three have, the median errors are 25% in r²SCAN+rVV10, 26% in PBEsol and 19% in RPBE.", "Against 26 measured adsorption energies of metal atoms, nearly all on metals, r²SCAN+rVV10's median error is 26% (0.53 eV; always guessing the measured median gives 15%), and it binds too strongly in 21. That misses our mark of 10%.", "A harder search from other starts, begun on another potential, was made for 24 random cases of this sort. It changed none of 31 barriers by over 0.03 eV, and 2 more had a value in only one of the searches. Rearranged structures are only met by chance, and it met one over 0.1 eV below the usual search's lowest in 1 of those cases. In one its lowest site was 1.6 eV (20%) higher.", "In 15 random cases on flat metals, two more layers with a finer k-mesh and more vacuum changed barriers by a mean of 0.01 eV (2% of their mean size) and at most 0.03 eV, and adsorption energies by a mean of 0.04 eV (1% or less of their mean size) and at most 0.14 eV. In 1 case the larger cell gave no barrier. In one more the two cells' lowest sites were unlike structures, 2.8 eV apart.", "In 11 random cases on flat metals, a wider cell changed barriers by a mean of 0.01 eV (3% of their mean size) and at most 0.07 eV, and adsorption energies by a mean of 0.04 eV (1% of their mean size) and at most 0.11 eV. In one more the two cells' lowest sites were unlike structures, 1.1 eV apart."], "meanings": "An adsorption energy is from the clean slab and the free atom, and is negative where the atom binds. A barrier for hopping is the highest saddle on the lowest route that was found from the adatom's lowest site to a copy of it, less that site's energy. A structure counts as rearranged, and not as a site, if an atom of the slab has left its place, or if the adatom lies over 2 Å below where it would touch the slab from above (by covalent radii).", "energies_eV": {"barrier for hopping, in the easiest direction": {"r²SCAN+rVV10": 0.597, "PBEsol": 0.647, "RPBE": 0.455}, "adsorption energy": {"r²SCAN+rVV10": -4.162, "PBEsol": -4.067, "RPBE": -2.983}}, "agreement_between_methods": ["The barrier for hopping spans 0.192 eV among these 3 methods, or 34% of their mean size.", "The adsorption energy spans 1.179 eV among these 3 methods, or 32% of their mean size.", "They agree on the sign of each energy that more than one of them gives."], "rates_per_second": {"about": "At 25, 100, 250 and 400 °C, for crossing one copy of that saddle from the site that its barrier counts from, by transition-state theory with no tunnelling or recrossing. Every method takes r²SCAN+rVV10's prefactors, which treat the adatom alone, on a held slab, as a quantum harmonic oscillator. The prefactors haven't been checked against measurements, and an error of 0.1 eV in a barrier changes a rate 49-fold at 25 °C and 5.6-fold at 400 °C.", "hopping, in the easiest direction": {"prefactor": "1.8e12, 1.8e12, 1.8e12, 1.8e12 (from vibrations of 2.1, 2.1 and 3.5 THz at the site, and 2.2 and 3.8 THz across the saddle)", "r²SCAN+rVV10": "1.5e2, 1.6e4, 3.2e6, 6.2e7", "PBEsol": "2.1e1, 3.3e3, 1.1e6, 2.6e7", "RPBE": "3.7e4, 1.3e6, 7.6e7, 7.2e8", "fastest_over_slowest": "1.8e3, 3.9e2, 71, 27"}}, "routes_in_r²SCAN+rVV10": {"barrier for hopping, in the easiest direction": "Routes of this height span the whole plane. On the corrected potential one of them has 1 move, of 2.7 Å, and advances by (0.0, 2.7) Å."}, "sites_and_saddles_in_r²SCAN+rVV10": {"lowest site": {"place": "a fourfold hollow", "nearest_neighbours_A": "4 Ir at 2.71", "height_over_the_clean_slab's_outermost_atom_A": 1.88, "most_displaced_atom_of_the_slab": "Ir, by 0.05 Å", "adatom's_Bader_charge_e": -0.11, "adatom's_Hirshfeld_moment_muB": 0.0, "change_in_the_work_function_eV": -0.29, "atoms_around_the_adatom_A": "Au 0.00 0.00 0.00; Ir -1.39 -1.39 -1.86; Ir 1.39 -1.39 -1.86; Ir 1.39 1.39 -1.86; Ir -1.39 1.39 -1.86; Ir 0.00 0.00 -3.67"}, "saddle of the hop": {"energy_over_the_lowest_site_eV": 0.597, "place": "a bridge", "nearest_neighbours_A": "2 Ir at 2.58", "height_over_the_clean_slab's_outermost_atom_A": 2.17, "most_displaced_atom_of_the_slab": "Ir, by 0.07 Å", "adatom's_Bader_charge_e": -0.09, "adatom's_Hirshfeld_moment_muB": 0.0, "change_in_the_work_function_eV": -0.37, "adatom's_rough_share_of_the_motion_along_the_path": 0.99, "atoms_around_the_adatom_A": "Au 0.00 0.00 0.00; Ir 1.42 0.00 -2.15; Ir -1.43 0.00 -2.15; Ir 1.36 -2.73 -2.16; Ir 1.36 2.73 -2.16; Ir -1.36 2.73 -2.16; Ir -1.36 -2.73 -2.16; Ir 0.00 -1.35 -3.96; Ir 0.00 1.35 -3.96"}}, "clean_surface": {"work_function_eV": {"r²SCAN+rVV10": 5.73, "PBEsol": 5.68, "RPBE": 5.4}, "top_layer's_d_band_centre_from_the_Fermi_level_eV": {"r²SCAN+rVV10": {"Ir": -2.19}}}, "free_atom": {"moment_muB": {"r²SCAN+rVV10": 1.0, "PBEsol": 1.0, "RPBE": 1.0}}, "run_times": ["r²SCAN+rVV10 relaxation of a bulk metal in the DFT code (1 atoms): 12 s on 8 vCPUs (AMD EPYC).", "r²SCAN+rVV10 relaxation of a clean slab (80 atoms): 676 s on 16 vCPUs (AMD EPYC).", "search for sites and paths on the learned potential PET-MAD-S v1.6.0 (81 atoms): 112 s on 8 vCPUs (Intel Xeon).", "r²SCAN+rVV10 single points that steer the search in the DFT code, 2 runs (81 atoms): 250 to 312 s each on 16 vCPUs (AMD EPYC, Intel Xeon).", "search for sites and paths on the learned potential PET-OMAD-S v1.0.0, corrected to the DFT points so far, 2 runs (81 atoms): 188 to 214 s each on 8 vCPUs (AMD EPYC).", "r²SCAN+rVV10 points that settle a minimum, and its search for lower states, in the DFT code (81 atoms): 936 s on 16 vCPUs (AMD EPYC).", "r²SCAN+rVV10 points that settle a saddle, and its search for lower states, in the DFT code (81 atoms): 1,668 s on 16 vCPUs (Intel Xeon).", "r²SCAN+rVV10 single point of a clean slab, with the search for lower states, in the DFT code (80 atoms): 773 s on 16 vCPUs (AMD EPYC).", "r²SCAN+rVV10 states of a free atom in the DFT code (1 atoms): 41 s on 8 vCPUs (AMD EPYC).", "r²SCAN+rVV10 single points for the adatom's vibrations in the DFT code, 2 runs (81 atoms): 546 to 1,182 s each on 16 vCPUs (AMD EPYC, Intel Xeon).", "PBEsol relaxation of a bulk metal in the DFT code (1 atoms): 8 s on 8 vCPUs (AMD EPYC).", "PBEsol relaxation of a clean slab, 2 runs (80 atoms): 42 to 250 s each on 16 vCPUs (AMD EPYC).", "PBEsol single point of a clean slab, with the search for lower states, in the DFT code (80 atoms): 277 s on 16 vCPUs (AMD EPYC).", "PBEsol states of a free atom in the DFT code (1 atoms): 10 s on 8 vCPUs (AMD EPYC).", "PBEsol points that settle a minimum, and its search for lower states, in the DFT code (81 atoms): 919 s on 16 vCPUs (Intel Xeon).", "PBEsol points that settle a saddle, and its search for lower states, in the DFT code (81 atoms): 318 s on 16 vCPUs (AMD EPYC).", "RPBE relaxation of a bulk metal in the DFT code (1 atoms): 9 s on 8 vCPUs (AMD EPYC).", "RPBE relaxation of a clean slab, 2 runs (80 atoms): 30 to 284 s each on 16 vCPUs (AMD EPYC).", "RPBE single point of a clean slab, with the search for lower states, in the DFT code (80 atoms): 300 s on 16 vCPUs (AMD EPYC).", "RPBE states of a free atom in the DFT code (1 atoms): 9 s on 8 vCPUs (AMD EPYC).", "RPBE points that settle a minimum, and its search for lower states, in the DFT code (81 atoms): 346 s on 16 vCPUs (AMD EPYC).", "RPBE points that settle a saddle, and its search for lower states, in the DFT code (81 atoms): 399 s on 16 vCPUs (AMD EPYC)."]}